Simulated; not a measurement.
{"material": "amorphous SiO₂/largely crystalline HfO₂ with an oxide layer of 75% Gd and 25% B", "family": "dipole layers between amorphous silica and largely crystalline hafnia", "design": {"dopant": "B", "codopant": "Gd", "share": 75}, "added_cations_1e14_per_cm2": {"B": 1.81, "Gd": 5.44}, "method": "Learned potentials made this structure. NEP89 quenched the two films, and PET-MAD relaxed them, and then, with every mass set to 25 u, melted the middle of the stack at 5000 K, held it at 3200 K for 4.5 ps, cooled it to 1400 K in 9 ps and then to 100 K, and relaxed it. r²SCAN in VASP at 420 eV (PAW, Γ point, dipole correction) then relaxed it for up to 12 steps, towards 0.12 eV/Å. Atoms tagged 0 stayed where the potentials put them, and those tagged 2 moved as one body. A threshold shift is the vacuum step of a blank, which is the same stack with a layer of HfO₂, less this stack's. The learned potential is poor for open 4f shells, so it melted Y in place of Gd, and only the DFT relaxation tells the two apart. There Gd is trivalent, with its 4f electrons held in the core, so their levels are left out of the gap. Our DFT code has no PAW file of Eu, Gd or Yb with 4f in the core, so VASP calculated these cells. The undoped ones are our DFT code's.", "check_against_measurements": "This method missed its check: for six elements, differences between mean shifts were 0.32 V off, where 0.25 was allowed and predicting no change gives 0.44. That supports a large change's direction, and not its size. The other quantities are unchecked. No measured shift was compared for B. Measured with Gd alone, in other stacks: about −0.35 V from a cap of unknown dose, though +0.11 V without the gate's silicon overlayer (Caraveo-Frescas et al., Applied Physics Letters, 2012).", "limits": "There is no silicon channel, gate metal or fixed charge, and the layer was put at the interface by hand. The potentials have no explicit long-range electrostatics. PET-MAD's energies favour large dipoles more than r²SCAN's do, so it probably exaggerates differences between layers. The slab's free faces can set its gap. The melt's height is fixed by an assumed volume for each oxide, which the added thickness mostly repeats.", "note": "This is one small glass. Its step scatters from glass to glass by 0.6 to 1.2 V, depending on the layer, so only the mean of many is a prediction. A state's shares are of its weight inside VASP's PAW spheres, and another division would give other shares.", "zero_of_the_shifts": "The blank only adds HfO₂ to HfO₂, which should shift nothing, yet its vacuum step lies 0.26 ± 0.05 V from that of the stack with no layer, for an unknown cause. So the zero of these shifts is unsure by about that much, and those from the blank were mostly more negative than the measured ones.", "threshold_shift_of_all_cells_V": {"mean": -0.361, "standard_error": 0.087, "cells": 128, "mean_from_the_stack_with_no_layer": -0.096}, "r2SCAN": {"vacuum_step_hafnia_less_silica_eV": 0.355, "slab_gap_eV": 3.684, "highest_filled_state_shares": {"O": 0.94, "Si": 0.0, "Hf": 0.06, "B": 0.0, "Gd": 0.0}, "lowest_empty_state_shares": {"O": 0.42, "Si": 0.22, "Hf": 0.09, "B": 0.0, "Gd": 0.27}, "threshold_shift_V": -1.706, "largest_force_left_eV_per_angstrom": 0.216, "dopants": {"B": {"effective_coordination_number": 2.99, "oxygen_bond_angstrom": 1.376, "share_of_its_oxygens_on_Si": 0.0, "share_of_its_oxygens_on_Hf": 0.83}, "Gd": {"effective_coordination_number": 5.35, "oxygen_bond_angstrom": 2.3, "share_of_its_oxygens_on_Si": 0.4, "share_of_its_oxygens_on_Hf": 0.6}}, "Si_O_Si_bridges": 43, "oxygens_on_one_Si": 10, "O_O_bonds": 0}, "structure_from_the_learned_potentials": {"cell_angstrom": [10.5, 10.5, 29.0], "elements": "O O O O Si O O Si O Si O Si O O O O O Si Si O O Si Si Si O Si O O O Si O O O Si Si O O O Si O Si O O Si O Si O O Si O O O O O Si O O O O O O Si O Si Si O O O Si O O Si O O Hf O O O O O Hf O Hf Hf O O O Hf Hf O Hf Hf O O Hf Hf O O O O O O O O O Hf O O Hf Hf O O O O O O O Hf O O O Hf Hf Hf O Hf Hf O O O Hf O O O Hf O O O Hf O Hf O Hf O B O O O Gd Gd O Gd Gd O Gd O Gd O O O B O O O", "tags": "11101010110011101010101001111111010100000111000000000001100111001111000111221212221211212222211111112212122121221211212111211122221221122111212211111111111111111111", "positions_angstrom": [[2.852, 4.705, 11.544], [7.44, 7.949, 9.934], [9.587, 0.677, 11.882], [5.884, 2.443, 5.642], [0.776, 0.854, 11.566], [0.564, 1.267, 5.557], [7.085, 1.609, 12.039], [8.22, 1.629, 8.442], [9.076, 6.165, 9.492], [3.705, 3.66, 10.502], [4.979, 0.571, 7.407], [3.121, 4.092, 7.825], [6.669, 8.915, 12.205], [0.259, 8.081, 10.065], [2.128, 7.205, 12.161], [8.508, 2.124, 5.402], [2.029, 9.014, 14.262], [9.2, 8.319, 6.019], [1.588, 7.987, 9.112], [8.0, 7.351, 5.413], [5.54, 0.81, 10.041], [5.835, 0.018, 8.66], [6.41, 7.637, 11.202], [1.862, 1.843, 8.919], [3.276, 1.653, 5.773], [4.341, 8.008, 9.114], [8.515, 2.119, 9.938], [3.658, 4.681, 9.249], [0.393, 5.561, 11.265], [1.954, 6.008, 11.072], [9.035, 3.334, 12.33], [2.05, 6.455, 9.525], [7.012, 6.582, 7.69], [9.882, 6.813, 10.746], [3.934, 6.487, 6.312], [2.95, 8.787, 9.531], [9.583, 1.3, 7.639], [5.411, 6.386, 5.617], [4.66, 1.943, 6.592], [0.157, 7.94, 5.37], [6.974, 6.236, 6.089], [1.437, 9.875, 11.887], [3.002, 2.28, 10.015], [8.571, 2.013, 11.549], [1.915, 0.639, 7.828], [9.534, 1.0, 6.035], [1.792, 3.168, 7.957], [2.84, 7.321, 5.452], [8.152, 7.243, 8.65], [7.395, 0.229, 8.254], [2.162, 9.77, 5.566], [4.149, 7.168, 7.753], [7.429, 4.682, 5.77], [3.195, 5.057, 6.537], [1.643, 8.293, 5.95], [0.07, 5.834, 19.42], [4.946, 7.323, 10.45], [9.048, 9.944, 5.768], [7.467, 2.858, 7.684], [9.107, 7.334, 12.025], [5.073, 3.181, 11.198], [0.744, 9.386, 15.21], [4.41, 3.12, 7.681], [1.981, 0.748, 6.182], [5.529, 1.589, 11.484], [0.766, 1.231, 9.971], [5.503, 8.996, 8.682], [1.296, 2.055, 12.434], [7.337, 3.072, 6.076], [9.196, 7.953, 7.622], [1.437, 8.235, 7.546], [2.391, 8.794, 12.685], [0.295, 8.633, 19.651], [10.09, 8.352, 14.62], [2.174, 0.457, 23.202], [0.421, 6.855, 23.626], [7.439, 8.373, 19.961], [2.177, 9.703, 21.618], [4.126, 8.24, 20.0], [5.674, 9.711, 21.614], [9.173, 0.458, 23.2], [5.674, 7.184, 21.815], [9.085, 7.415, 19.214], [5.674, 0.46, 23.199], [7.438, 3.167, 19.822], [5.339, 5.322, 16.991], [5.674, 1.934, 21.809], [5.774, 9.439, 19.341], [7.425, 8.297, 22.098], [7.424, 4.415, 23.571], [5.674, 5.71, 23.203], [0.425, 3.043, 22.1], [3.925, 4.414, 23.575], [0.523, 3.354, 20.074], [5.515, 3.456, 15.885], [7.396, 2.123, 17.964], [2.585, 5.029, 14.254], [2.68, 7.746, 18.244], [9.396, 2.75, 18.026], [2.073, 3.814, 18.003], [0.424, 4.413, 23.572], [9.174, 7.179, 21.806], [0.775, 5.844, 16.511], [7.427, 6.857, 23.625], [8.73, 7.44, 17.292], [7.425, 3.047, 22.098], [2.174, 7.176, 21.812], [7.889, 5.696, 19.225], [3.923, 8.295, 22.102], [9.239, 4.19, 19.514], [7.424, 9.665, 23.573], [0.422, 9.662, 23.569], [6.781, 0.46, 18.759], [2.174, 1.926, 21.811], [0.645, 3.112, 15.388], [3.68, 5.957, 19.451], [3.922, 6.856, 23.63], [3.393, 2.117, 18.237], [9.175, 1.929, 21.811], [3.723, 3.263, 19.91], [3.625, 0.148, 18.736], [10.42, 1.671, 16.572], [3.923, 3.046, 22.1], [6.26, 6.982, 16.404], [0.165, 0.364, 14.991], [1.866, 4.858, 19.643], [2.174, 5.706, 23.204], [5.673, 4.462, 21.616], [3.923, 1.606, 23.626], [3.925, 9.664, 23.575], [2.016, 4.378, 16.047], [7.423, 1.608, 23.624], [9.172, 9.706, 21.615], [5.807, 8.365, 17.698], [1.777, 9.519, 18.553], [9.175, 4.456, 21.614], [0.424, 1.604, 23.63], [5.666, 4.55, 14.192], [9.702, 6.656, 15.657], [9.775, 5.291, 14.159], [9.174, 5.709, 23.198], [7.365, 3.523, 16.445], [0.425, 8.292, 22.097], [2.176, 4.455, 21.619], [3.515, 7.308, 19.194], [4.673, 0.931, 12.626], [3.969, 8.704, 12.659], [3.547, 2.844, 16.233], [5.337, 9.842, 13.906], [8.742, 9.267, 13.009], [7.713, 6.515, 15.068], [4.353, 6.2, 13.469], [7.723, 5.071, 13.415], [7.507, 10.091, 14.598], [0.662, 3.949, 13.182], [6.127, 1.263, 15.51], [5.625, 4.651, 19.319], [5.393, 2.765, 17.993], [5.132, 7.633, 14.915], [8.371, 0.975, 16.39], [7.355, 0.635, 15.499], [1.371, 1.062, 17.78], [6.414, 6.305, 12.139], [1.008, 9.095, 16.756]]}, "structure_after_r2SCAN": {"cell_angstrom": [10.5, 10.5, 29.0], "elements": "O O O O Si O O Si O Si O Si O O O O O Si Si O O Si Si Si O Si O O O Si O O O Si Si O O O Si O Si O O Si O Si O O Si O O O O O Si O O O O O O Si O Si Si O O O Si O O Si O O Hf O O O O O Hf O Hf Hf O O O Hf Hf O Hf Hf O O Hf Hf O O O O O O O O O Hf O O Hf Hf O O O O O O O Hf O O O Hf Hf Hf O Hf Hf O O O Hf O O O Hf O O O Hf O Hf O Hf O B O O O Gd Gd O Gd Gd O Gd O Gd O O O B O O O", "tags": "11101010110011101010101001111111010100000111000000000001100111001111000111221212221211212222211111112212122121221211212111211122221221122111212211111111111111111111", "positions_angstrom": [[2.876, 4.682, 11.512], [7.463, 7.973, 9.916], [9.623, 0.644, 11.866], [5.884, 2.443, 5.642], [0.81, 0.792, 11.573], [0.564, 1.267, 5.557], [7.128, 1.608, 12.018], [8.22, 1.629, 8.442], [9.065, 6.122, 9.445], [3.741, 3.65, 10.486], [4.979, 0.571, 7.407], [3.121, 4.092, 7.825], [6.699, 8.896, 12.179], [0.243, 8.031, 10.048], [2.139, 7.179, 12.16], [8.508, 2.124, 5.402], [2.18, 9.004, 14.269], [9.2, 8.319, 6.019], [1.59, 7.991, 9.116], [8.0, 7.351, 5.413], [5.553, 0.797, 10.043], [5.835, 0.018, 8.66], [6.412, 7.643, 11.169], [1.862, 1.843, 8.919], [3.276, 1.653, 5.773], [4.331, 8.023, 9.102], [8.543, 2.109, 9.926], [3.683, 4.682, 9.236], [0.44, 5.514, 11.19], [1.994, 6.001, 11.056], [9.153, 3.291, 12.275], [2.1, 6.474, 9.513], [7.012, 6.582, 7.69], [9.893, 6.73, 10.704], [3.934, 6.487, 6.312], [2.944, 8.816, 9.514], [9.583, 1.3, 7.639], [5.411, 6.386, 5.617], [4.66, 1.943, 6.592], [0.157, 7.94, 5.37], [6.974, 6.236, 6.089], [1.422, 9.788, 11.885], [3.02, 2.284, 9.99], [8.623, 1.98, 11.534], [1.915, 0.639, 7.828], [9.534, 1.0, 6.035], [1.792, 3.168, 7.957], [2.84, 7.321, 5.452], [8.152, 7.243, 8.65], [7.395, 0.229, 8.254], [2.162, 9.77, 5.566], [4.149, 7.168, 7.753], [7.429, 4.682, 5.77], [3.195, 5.057, 6.537], [1.643, 8.293, 5.95], [0.124, 5.77, 19.247], [4.948, 7.33, 10.417], [9.048, 9.944, 5.768], [7.467, 2.858, 7.684], [9.087, 7.16, 12.0], [5.112, 3.164, 11.16], [0.847, 9.36, 15.168], [4.41, 3.12, 7.681], [1.981, 0.748, 6.182], [5.567, 1.58, 11.487], [0.796, 1.198, 9.977], [5.499, 8.999, 8.656], [1.421, 1.944, 12.443], [7.337, 3.072, 6.076], [9.196, 7.953, 7.622], [1.437, 8.235, 7.546], [2.452, 8.762, 12.673], [0.376, 8.525, 19.519], [10.253, 8.291, 14.529], [2.224, 0.375, 23.001], [0.472, 6.774, 23.425], [7.485, 8.318, 19.778], [2.228, 9.622, 21.417], [4.16, 8.176, 19.805], [5.725, 9.629, 21.413], [9.224, 0.376, 22.999], [5.725, 7.102, 21.614], [9.125, 7.352, 19.106], [5.724, 0.379, 22.998], [7.53, 3.096, 19.649], [5.515, 5.328, 16.821], [5.724, 1.852, 21.608], [5.802, 9.425, 19.175], [7.476, 8.216, 21.897], [7.475, 4.334, 23.37], [5.724, 5.628, 23.002], [0.476, 2.961, 21.899], [3.976, 4.333, 23.374], [0.578, 3.3, 19.892], [5.654, 3.466, 15.781], [7.49, 2.068, 17.812], [2.7, 4.972, 14.186], [2.77, 7.758, 17.986], [9.5, 2.685, 17.887], [2.153, 3.698, 17.879], [0.475, 4.331, 23.37], [9.225, 7.097, 21.604], [0.899, 5.815, 16.423], [7.478, 6.776, 23.424], [8.721, 7.3, 17.162], [7.476, 2.966, 21.896], [2.225, 7.094, 21.611], [7.947, 5.647, 19.112], [3.974, 8.214, 21.901], [9.308, 4.134, 19.349], [7.475, 9.584, 23.372], [0.473, 9.581, 23.368], [6.85, 0.395, 18.553], [2.225, 1.844, 21.61], [0.792, 3.055, 15.342], [3.692, 5.909, 19.19], [3.973, 6.774, 23.429], [3.526, 2.072, 18.097], [9.226, 1.848, 21.61], [3.804, 3.188, 19.749], [3.788, 0.101, 18.607], [10.555, 1.614, 16.504], [3.974, 2.965, 21.899], [6.482, 6.983, 16.302], [0.293, 0.336, 14.898], [1.91, 4.798, 19.478], [2.224, 5.625, 23.003], [5.724, 4.38, 21.415], [3.974, 1.524, 23.425], [3.976, 9.583, 23.374], [2.138, 4.346, 15.984], [7.474, 1.526, 23.423], [9.222, 9.625, 21.414], [5.88, 8.334, 17.547], [1.873, 9.476, 18.501], [9.226, 4.374, 21.413], [0.475, 1.523, 23.428], [5.806, 4.532, 14.078], [9.819, 6.613, 15.57], [9.884, 5.211, 14.148], [9.224, 5.627, 22.996], [7.508, 3.507, 16.323], [0.476, 8.211, 21.896], [2.227, 4.373, 21.418], [3.561, 7.269, 18.956], [4.71, 0.93, 12.63], [4.026, 8.686, 12.574], [3.688, 2.848, 16.108], [5.371, 9.807, 13.943], [8.808, 9.168, 12.989], [7.863, 6.679, 14.809], [4.458, 6.19, 13.434], [7.85, 5.081, 13.271], [7.586, 10.031, 14.555], [0.805, 3.878, 13.153], [6.271, 1.253, 15.485], [5.731, 4.639, 19.163], [5.511, 2.748, 17.85], [5.277, 7.622, 14.85], [8.527, 0.925, 16.288], [7.485, 0.593, 15.438], [1.51, 0.982, 17.704], [6.427, 6.278, 12.034], [0.988, 9.084, 16.73]]}, "run_times": ["melt and quench of 2 cells with the learned potential PET-MAD, 64 runs (164 atoms): 2,567 to 9,556 s each on 4 vCPUs (AMD EPYC, Intel Xeon).", "r²SCAN relaxation in VASP, 128 runs (164 atoms): 756 to 5,720 s each on 16 vCPUs (AMD EPYC, Intel Xeon).", "HSE06 single point in VASP, 4 runs (164 atoms): 1,456 to 2,248 s each on 16 vCPUs (AMD EPYC, Intel Xeon)."]}